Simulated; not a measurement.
{"formula": "Ca3Pt4Si4", "space_group": "Immm", "property": "orbital make-up of the electronic states", "method": {"name": "r²SCAN, with Löwdin's projections of the states", "program": "our DFT code", "known_error": "In our tests on 61 crystals, our DFT code and VASP agreed within 0.05 eV on a centre and 1 point on a share nine times in ten, but another choice of orbitals often changes a share by 10 to 60% of itself, and typically moves a centre by 0.1 eV, or by 0.3 for an early metal's d and 0.7 for a metal's p."}, "notes": ["Our DFT code projects the states on free atoms' orbitals, made orthogonal by Löwdin's method, and our own script averages over energy, so counts and shares are approximate.", "A shell's centre is the mean energy of the middle 80% of its filled states, over all its element's atoms, and its marks are the means around their 10% and 90% points. Its count includes its share of the bonds, so a formally empty shell has one too.", "Energies are from the Fermi level, and states are counted down to −12 eV, or −17 for Si 3p. A shell may have gaps between its marks, so its centre is a mean and needn't be a level. Weight in a distant band can pull a mark far out, and the centre too.", "Densities of states are of both spins, and are converged to about 5%, except beside narrow peaks and in dips. Those at the Fermi level are averaged over about 0.1 eV, so beside a steep edge they take in its tail.", "The rest of the states lies in shells that aren't named, such as most elements' outer s, or in no orbital, as between the atoms. Most metals' empty p shells aren't projected on, so their neighbours' counts and shares take in part of that weight.", "The empty d shell of Ca is projected on for the shares, and not for the counts.", "The d shell of Ca is wide enough to take in part of the neighbours' states, so its weight at the Fermi level can be too high.", "These states are calculated without spin–orbit coupling, which would split Pt 5d."], "caution": "The crystal's structure or ground state is in some doubt; see the notes after the results.", "structure": {"cell": {"a": 4.152, "b": 4.243, "c": 24.247}, "sites": [["Ca", "2a", 0, 0, 0], ["Ca", "4j", 0.5, 0, 0.1471], ["Pt", "4i", 0, 0, 0.4442], ["Pt", "4j", 0.5, 0, 0.3014], ["Si", "4i", 0, 0, 0.249], ["Si", "4j", 0.5, 0, 0.4]], "relaxed_in": "r²SCAN", "starting_structure": "a calculated one from the Alexandria database"}, "values": {"filled_shells": {"Pt 5d": {"electrons_per_atom": 9.1, "centre_eV": -4.08, "lower_mark_eV": -6.1, "upper_mark_eV": -2.1}, "Si 3p": {"electrons_per_atom": 3.1, "centre_eV": -3.66, "lower_mark_eV": -6.9, "upper_mark_eV": -0.5}}, "states_at_the_fermi_level_per_eV_per_atom": 0.47, "mean_states_per_eV_per_atom_in_ranges_from_the_fermi_level": {"−1.5 to 0 eV": 0.44, "−0.3 to 0 eV": 0.45, "0 to 0.3 eV": 0.46, "0 to 1.5 eV": 0.41}, "shares_at_the_fermi_level_percent": {"Si 3p": 44, "Pt 5d": 21, "Ca 3d": 19, "the rest": 17}, "states_at_the_fermi_level_per_eV_per_atom_of_its_element": {"Ca 3d": 0.32, "Pt 5d": 0.27, "Si 3p": 0.56}}, "ground_state": {"method": "r²SCAN", "program": "our DFT code", "energy_above_hull_meV_per_atom": 78, "magnetic_order": "none"}, "notes_on_the_results": {"notes": ["Within 1.5 eV of the Fermi level the density of states, per eV and atom and averaged over about 0.1 eV, is highest (0.48) at −0.75 eV. Within 1.5 eV of the Fermi level it is lowest (0.35) at +1.00 eV.", "The remaining notes are on the crystal's structure and ground state.", "Another structure of this formula, one from Alexandria in space group Immm too but with its atoms arranged differently, lies 60 meV per atom below the crystal."]}, "run_times": {"this_property": ["Our DFT code, r²SCAN single point with density of states, 2 runs (11 atoms, 9×9×9 k-mesh, 16×16×16 k-mesh for the density of states): 64 to 93 s each on 16 vCPUs (Intel Xeon).", "Of these, the runs added for the analysis of the shells (methods run: r²SCAN) used 17 vCPU-minutes.", "Of these, the runs added for the analysis of the Fermi level (methods run: r²SCAN) used 25 vCPU-minutes.", "A calculation may also rest on runs that weren't added for it."]}}